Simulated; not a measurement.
{"formula": "Sr2Rh5Ge4", "space_group": "Fmmm", "property": "optical response and colour of a metal", "method": {"name": "r²SCAN", "program": "dft", "known_error": "In our tests on 21 metals, its reflectance near 633 nm missed the measured one by 4 percentage points in the median, but by 19 to 28 in copper, TiN and AuAl₂, and in an earlier test by 38 in VN."}, "notes": ["The spectrum is that of independent particles, without local fields or spin–orbit coupling. The free electrons' damping isn't calculated, but taken as 0.1 eV. The transitions between bands are smeared by 0.1 eV, and their lifetimes, which would smooth peaks and dips, are left out.", "A reflectance is a flat surface's at normal incidence, and the colour is that of its mirror reflection in daylight. They and ε are means over polarisations. The film is free-standing and has that mean ε, and the sunlight is AM1.5G. The sphere is far smaller than the wavelength, and a value for a range is a mean over photon energy.", "The lowest plasmon is taken as the first energy at which ε₁ rises through zero with an ε₂ under 2, or under 5 if that zero is sharp. The strongest peak of energy loss can lie far higher. Over 8 eV ε₁ often grazes zero, so the plasmon can be many eV wide, and another zero could have counted. Its energy hasn't been tested against measurement."], "structure": {"cell": {"a": 5.787, "b": 10.108, "c": 14.215}, "sites": [["Sr", "8i", 0, 0, 0.3703], ["Rh", "4a", 0, 0, 0], ["Rh", "8e", 0.25, 0.25, 0], ["Rh", "8f", 0.25, 0.25, 0.25], ["Ge", "16m", 0, 0.1614, 0.1284]], "relaxed_in": "r²SCAN", "starting_structure": "a calculated one from the Alexandria database"}, "values": {"unscreened_plasma_energy_of_free_electrons_eV": 3.78, "least_unscreened_plasma_energy_over_polarisations_eV": 2.35, "polarisation_of_plasmon_and_onset": "along c", "lowest_plasmon_eV": 12.82, "interband_onset_eV": null, "reflectance_percent": {"450 nm": 41, "550 nm": 50, "633 nm": 53, "650 nm": 54}, "permittivity_at_633_nm": {"ε1": -0.54, "ε2": 12}, "interband_ε2": {"0.5 eV": 56, "0.75 eV": 34, "1 eV": 28, "1.25 eV": 23, "1.5 eV": 15, "2 eV": 12, "3 eV": 9.3, "5 eV": 6.1}, "plasmonic_quality_−ε1/ε2_at_633_nm": 0.04, "colour_CIELAB": {"L*": 76, "a*": -1, "b*": 9, "C*": 9}, "sunlight_absorbed_by_an_opaque_piece_percent": 45, "daylight_through_a_10_nm_film_percent": 36, "width_of_hyperbolic_range_eV": 0.0, "absorption_of_a_small_sphere_in_water_um2_per_um3": {"400 to 700 nm": 21, "700 to 1350 nm": 5.5}, "mean_interband_ε2_from_800_to_2500_nm": 29}, "ground_state": {"method": "r²SCAN", "program": "dft", "energy_above_hull_meV_per_atom": 46, "magnetic_order": "none"}, "notes_on_the_results": {"notes": ["The free electrons' plasma energy is 3.78 eV (2.5 along a, 2.3 along b and 5.6 along c). The plasmon is given for light polarised along c, where the crystal conducts best. That polarisation's ε₁ first rises through zero at 4.43 eV, but with an ε₂ of 5.9 that is too damped to count as a plasmon. The lowest zero that is sharp, or has little loss, is the plasmon at 12.82 eV.", "For light polarised along c, the ε₂ of the transitions between bands is already over 1 at 0.3 eV, the lowest energy that is looked at, so no onset is given. A clear window, in which it stays under 1 just above the plasmon, is looked for only where the plasmon lies under 5 eV.", "At 633 nm, by axis, ε is 7.2 + 14i along a, 2.7 + 15i along b and −12 + 8.8i along c. Depending on the polarisation, it reflects 42% along a, 46% along b and 73% along c, a contrast of 31 points.", "The absorption of a small sphere of it in water has no strong, clear peak between 0.5 and 5 eV, but rises to 53 μm² per μm³ by 5 eV. The sphere's plasmon needs ε₁ near −3.5 and a small ε₂.", "From 0.49 eV to 4.42 eV, ε₁ is negative for one polarisation and positive for another, and that is the widest of several such stretches. But to count as hyperbolic it has to be larger in size than ε₂ in both, and no such range is 0.05 eV wide. Within that stretch it comes nearest at 1.88 eV, where ε is 7.2 + 13i along a, 3.3 + 15i along b and −13 + 9.0i along c."]}, "run_times": {"this_property": ["r²SCAN single point with independent-particle optics (11 atoms, 324 k-points, 179 bands, k·p interpolation between the k-points): 3.2 min on 4 vCPUs (AMD EPYC)."]}}